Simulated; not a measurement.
{"formula": "SrCrSn2F8", "space_group": "Pmmm", "property": "relaxed structure and formation energy", "method": {"name": "r²SCAN+U (U = 1 eV on Cr)", "program": "dft", "known_error": "On oxides and halides with a U in our tests, it missed measured formation enthalpies by 0.03 eV per atom and volumes by 1% on average. Its competing phases and elements may have used any of our builds. Put on one zero, their energies agreed within 0.13 meV per atom in nine of ten, but about one magnetic run in fifty ended in another state."}, "notes": ["A learned potential took the relaxation's first steps, and DFT finished it. No distortion of lower symmetry was looked for, except any that an order of spins or orbitals brings, so the crystal may be unstable against one.", "The values with spin–orbit coupling rest on a further run, with no atom moved and the spins started along c. All the others leave it out.", "The hull is built from a list of measured and predicted phases of these elements, in the same method. Most of those were relaxed by a learned potential and then loosely by DFT, which in a few left the potential's cell as it was.", "The energies of the metals with a U, and of O₂, F₂ and Cl₂, each have a shift that is fitted to measured formation enthalpies.", "In our tests on fluorides of Cr and Co, the method favoured the metal's higher valence by about 0.2 eV per metal atom, which bears on the energy above the hull.", "A label such as F1 counts that element's sites, in the structure's order.", "The formation energy is relative to fcc Sr (ferromagnetic in r²SCAN, unlike the real metal; the moments lower that metal by about 8 meV per Sr atom), Cr's fitted energy, grey Sn and F₂'s fitted energy.", "Our list of phases has no other structure of this formula, so none was compared.", "Its gap is called direct or indirect in the zone of the magnetic cell, which is twice as large as the crystal's primitive cell and folds its bands.", "In our tests on five chlorides and bromides, the gap in r²SCAN with a U was up to 1.5 eV too narrow. We have tested no fluoride, whose gap may be several eV too narrow.", "r²SCAN+U can choose the wrong magnetic order, or give one to a crystal that really has none."], "caution": "Some of these results are doubtful; see the notes after them.", "structure": {"cell": {"a": 4.204, "b": 5.723, "c": 7.673}, "sites": [["Sr", "1a", 0, 0, 0], ["Cr", "1c", 0, 0, 0.5], ["Sn", "2t", 0.5, 0.5, 0.2668], ["F", "2o", 0.5, 0.2312, 0], ["F", "2p", 0.5, 0.2568, 0.5], ["F", "4u", 0, 0.2297, 0.2915]], "relaxed_in": "r²SCAN+U (U = 1 eV on Cr)", "before_relaxation": {"source": "a calculated one from the Alexandria database", "space_group": "Pmmm", "cell": {"a": 4.246, "b": 5.764, "c": 7.787}, "sites": [["Sr", "1a", 0, 0, 0], ["Cr", "1c", 0, 0, 0.5], ["Sn", "2t", 0.5, 0.5, 0.2661], ["F", "2o", 0.5, 0.2361, 0], ["F", "2p", 0.5, 0.2482, 0.5], ["F", "4u", 0, 0.2321, 0.2865]]}}, "values": {"formation_energy_eV_per_atom": -2.833, "energy_above_hull_meV_per_atom": 163, "band_gap_eV": 2.2, "gap_is_direct": false, "least_direct_gap_eV": 2.21, "density_g_per_cm3": 4.76, "volume_Å3_per_atom": 15.38, "magnetic_order": "antiferromagnetic", "kind_of_order_is_decided_in_this_method": true, "net_moment_μB_per_formula_unit": 0.0, "formation_energy_with_spin_orbit_eV_per_atom": -2.827, "band_gap_with_spin_orbit_eV": 2.19, "dimensions_of_bonding": 3, "is_polar": false, "nearest_neighbours_Å": {"Cr–F": 2.07, "Sn–F": 2.27, "Sr–F": 2.48}, "neighbours": {"Sr": "8 F (4 at 2.48 and 4 at 2.59 Å) [SrF₈ cube]", "Cr": "8 F (4 at 2.07 and 4 at 2.56 Å) [distorted CrF₈ cube]", "Sn": "8 F (2 at 2.27, 2 at 2.56 and 4 at 2.62 Å, the nearest two 76° apart)", "F1": "2 Sr at 2.48 Å and 2 Sn at 2.56 Å", "F2": "2 Sn at 2.27 Å (104° apart) and 2 Cr at 2.56 Å", "F3": "1 Cr at 2.07 Å, 1 Sr at 2.59 Å and 2 Sn at 2.62 Å"}, "shortest_distances_of_other_pairs_Å": {"Sn–Sn": 3.58, "Sr–Cr": 3.84, "Cr–Sn": 3.98}, "lowest_mixture_of_other_formulas": [{"formula": "SrSn2F6", "space_group": "P-1", "share_of_atoms": 0.562, "formation_energy_eV_per_atom": -3.047, "structure_is_by_analogy": true}, {"formula": "CrF3", "space_group": "R-3c", "share_of_atoms": 0.25, "formation_energy_eV_per_atom": -3.044, "structure_is_from": "the Materials Project"}, {"formula": "SrCrF5", "space_group": "P2_12_12_1", "share_of_atoms": 0.146, "formation_energy_eV_per_atom": -3.578, "structure_is_by_analogy": true}, {"formula": "Sn", "share_of_atoms": 0.042}], "energy_above_that_mixture_meV_per_atom": 163}, "notes_on_the_results": {"notes": ["The lowest orders that were compared lie within 1 meV per magnetic atom of each other, so in this method the crystal would order only below about 10 K, if at all, unless other pairs of spins couple more strongly.", "Through its 8 F, Sr shares edges with 2 Sr, 2 Cr and 8 Sn. Through its 8 F, Cr shares edges with 2 Sr, 2 Cr and 8 Sn. Through its 8 F, Sn shares edges with 4 Sr, 4 Cr and 4 Sn.", "Occupations of the d shells' natural orbitals, out of 1 for each spin, with U = 1 eV on Cr: Cr, majority 0.99 × 3, 0.96, 0.16 and minority 0.12, 0.06, 0.04, 0.03 × 2.", "The electrons with a U may settle in several states, and this is the lowest that a search found in this cell."]}, "run_times": {"relaxation_and_ground_state": ["The learned potential PET-OMat, first guess at the structure, which DFT may not use (12 atoms): 8 s on 4 vCPUs (AMD EPYC).", "r²SCAN+U single point, 16 runs (spin-polarised): from 11 s (12 atoms, 48 k-points, light settings) to 23 s (24 atoms, 24 k-points, light settings) on 4 vCPUs (AMD EPYC), summing to 4.3 min.", "r²SCAN+U search for the lowest filling of the orbitals, 2 runs (spin-polarised, light settings): 12 s (12 atoms, 18 k-points) and 12 s (24 atoms, 8 k-points) on 4 vCPUs (AMD EPYC).", "r²SCAN+U relaxation, 4 runs (spin-polarised): from 12 s (12 atoms, 48 k-points, 7 steps) to 20 s (24 atoms, 112 k-points, 2 steps) on 16 vCPUs (AMD EPYC), summing to 60 s.", "r²SCAN+U single point with band energies, 3 runs (24 atoms, spin-polarised): from 12 s (16 k-points, bands at 10 k-points) to 36 s (112 k-points, bands at 60 k-points) on 16 vCPUs (AMD EPYC), summing to 70 s.", "r²SCAN+U+SOC single point with band energies (24 atoms, 16 k-points, bands at 10 k-points): 29 s on 16 vCPUs (AMD EPYC).", "Together these used 62 vCPU-minutes."]}}